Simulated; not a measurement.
{"series": "Adatoms on Cu(111) with a quarter monolayer of Cl", "what_changes": "the adatom", "about": "These values are gathered from the members' own records, and the series may have further members that aren't given here. A pair of members is compared in the methods that have both. The methods disagree on it if two put it in opposite orders, each by more than any stated margin, and it's otherwise too close to tell if one is within that margin. Signs are counted likewise. A percentage is null where the mean size is within the margin. Agreement between methods doesn't show that they're right.", "quantities": [{"quantity": "barrier for hopping, in the easiest direction, in eV"}, {"quantity": "adsorption energy, in eV", "methods_and_checks": ["Plane-wave PAW in the DFT code. Sites and paths were searched on a learned potential that was corrected to each member's first method, and were converged in every semilocal one, while any hybrid's values are single points. An adsorption energy is from the clean slab and the free atom, and is negative where the atom binds. Against 26 measured adsorption energies of metal atoms, nearly all on metals, r²SCAN+rVV10's median error is 26% (0.53 eV; always guessing the measured median gives 15%), and it binds too strongly in 21. That misses our mark of 10%."], "members": [{"member": "Co", "note": "Its own record lists a doubt. In r²SCAN+rVV10 and PBEsol its slab has a lower, reconstructed top layer, from which any adsorption energy counts.", "r²SCAN+rVV10": -3.898, "PBEsol": -4.333, "RPBE": -3.364}, {"member": "Cu", "note": "In r²SCAN+rVV10, PBEsol and RPBE its slab has a lower, reconstructed top layer, from which any adsorption energy counts.", "r²SCAN+rVV10": -3.499, "PBEsol": -3.419, "RPBE": -2.745}, {"member": "Mo", "note": "Its own record lists a doubt, and the adatom is only metastable on the surface. A rearranged structure has an adsorption energy of -4.33 eV in r²SCAN+rVV10. In r²SCAN+rVV10 and PBEsol its slab has a lower, reconstructed top layer, from which any adsorption energy counts.", "r²SCAN+rVV10": -3.764, "PBEsol": -4.624}, {"member": "Ru", "note": "Its own record lists a doubt, and the adatom is only metastable on the surface. In r²SCAN+rVV10, PBEsol and RPBE its slab has a lower, reconstructed top layer, from which any adsorption energy counts.", "r²SCAN+rVV10": -4.279, "PBEsol": -5.07, "RPBE": -3.794}], "agreement": {"margin": 0.02, "all methods": {"on_each_member's_sign": {"agree": 4, "disagree": 0}, "on_each_pair's_order": {"agree": 5, "disagree": 1}}, "PBEsol against r²SCAN+rVV10": {"on_each_member's_sign": {"agree": 4, "disagree": 0}, "on_each_pair's_order": {"agree": 5, "disagree": 1}, "mean_difference": -0.502, "mean_absolute_difference_as_percent_of_the_mean_size": 14.0, "mean_absolute_difference_in_changes_between_members_as_percent_of_their_mean_size": 128.4}, "RPBE against r²SCAN+rVV10": {"on_each_member's_sign": {"agree": 3, "disagree": 0}, "on_each_pair's_order": {"agree": 3, "disagree": 0}, "mean_difference": 0.591, "mean_absolute_difference_as_percent_of_the_mean_size": 15.2, "mean_absolute_difference_in_changes_between_members_as_percent_of_their_mean_size": 34.5}}}]}